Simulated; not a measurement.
{"formula": "K2NaNpO5", "space_group": "Immm", "property": "relaxed structure and formation energy", "method": {"name": "r²SCAN", "program": "dft", "known_error": "On compounds of Pa to Cm in our tests, with or without rVV10, it missed over 50 measured formation enthalpies by 0.07 to 0.08 eV per atom and 147 volumes by 2.2% on average."}, "notes": ["A learned potential took the relaxation's first steps, and DFT finished it. No distortion of lower symmetry was looked for, except any that an order of spins or orbitals brings, so the crystal may be unstable against one.", "The values with spin–orbit coupling rest on a further run, with no atom moved. All the others leave it out. With Pa to Cm we haven't tested the coupling's effect on the formation energy against measurement, and it can differ much between functionals and between programs.", "The hull is built from a list of measured and predicted phases of these elements, in the same method. Most of those were relaxed by a learned potential and then loosely by DFT, which in a few left the potential's cell as it was.", "In our tests the cohesive energies of Th to Cm missed by up to 1 eV per atom.", "A label such as O1 counts that element's sites, in the structure's order.", "The formation energy is relative to bcc K, bcc Na, α-Np and O₂ molecules.", "Our list of phases has no other structure of this formula, so none was compared.", "Neptunium has no stable isotope, so this crystal is radioactive.", "Where empty 5f levels set the gap, that in r²SCAN can be far narrower than a hybrid functional's, and we haven't tested it against measurement.", "With spin–orbit coupling a gap in r²SCAN is usually too narrow, so it needn't be nearer the real one than the gap without."], "structure": {"cell": {"a": 4.282, "b": 5.908, "c": 12.493}, "sites": [["K", "4i", 0, 0, 0.2787], ["Na", "2b", 0, 0.5, 0.5], ["Np", "2d", 0.5, 0, 0.5], ["O", "2c", 0.5, 0.5, 0], ["O", "8l", 0, 0.2696, 0.1112]], "relaxed_in": "r²SCAN", "before_relaxation": {"source": "a calculated one from the Alexandria database", "space_group": "Immm", "cell": {"a": 4.299, "b": 6.02, "c": 12.65}, "sites": [["K", "4i", 0, 0, 0.2774], ["Na", "2b", 0, 0.5, 0.5], ["Np", "2d", 0.5, 0, 0.5], ["O", "2c", 0.5, 0.5, 0], ["O", "8l", 0, 0.2711, 0.111]]}}, "values": {"formation_energy_eV_per_atom": -2.322, "energy_above_hull_meV_per_atom": 98, "cohesive_energy_eV_per_atom": 4.69, "band_gap_eV": 1.25, "gap_is_direct": false, "least_direct_gap_eV": 1.29, "density_g_per_cm3": 4.39, "volume_Å3_per_atom": 17.56, "magnetic_order": "none", "formation_energy_with_spin_orbit_eV_per_atom": -2.364, "band_gap_with_spin_orbit_eV": 0.9, "least_direct_gap_with_spin_orbit_eV": 0.98, "dimensions_of_bonding": 3, "is_polar": false, "nearest_neighbours_Å": {"Np–O": 1.94, "K–O": 2.63, "Na–O": 2.95}, "neighbours": {"K": "7 O (2 at 2.63, 1 at 2.76 and 4 at 2.89 Å)", "Na": "10 O (2 at 2.95 and 8 at 3.01 Å)", "Np": "6 O (4 at 1.94 and 2 at 2.14 Å) [NpO₆ octahedron, uneven bonds]", "O1": "2 Np at 2.14 Å (180° apart), 2 K at 2.76 Å and 2 Na at 2.95 Å", "O2": "1 Np at 1.94 Å, 3 K (1 at 2.63 and 2 at 2.89 Å) and 2 Na at 3.01 Å"}, "shortest_distances_of_other_pairs_Å": {"K–Np": 3.5, "Na–Np": 3.65, "K–K": 3.72}, "lowest_mixture_of_other_formulas": [{"formula": "K2NpO4", "space_group": "I4/mmm", "share_of_atoms": 0.583, "formation_energy_eV_per_atom": -2.722, "structure_is_from": "the Materials Project"}, {"formula": "Na5NpO6", "space_group": "C2/m", "share_of_atoms": 0.267, "formation_energy_eV_per_atom": -2.271, "structure_is_from": "the Materials Project"}, {"formula": "KO2", "space_group": "P2_1/c", "share_of_atoms": 0.083, "formation_energy_eV_per_atom": -0.941, "structure_is_from": "the Materials Project"}, {"formula": "K5NpO6", "space_group": "C2/m", "share_of_atoms": 0.067, "formation_energy_eV_per_atom": -2.224, "structure_is_by_analogy": true}], "energy_above_that_mixture_meV_per_atom": 98}, "notes_on_the_results": {"notes": ["Through its 10 O, Na shares faces with 2 Na and 4 Np, and corners with 2 Na. Through its 6 O, Np shares faces with 4 Na, and corners with 2 Np (Np–O–Np 180°). That count leaves out K.", "No moments survive from a start with parallel spins.", "The band gap is indirect, from a point near k = (0, 0.6, 0.04) to the zone-boundary point k = (0.5, 0, 0.5). The least direct gap lies at a point near k = (0, 0.6, 0.04). Here k is in the reciprocal axes of the conventional cell."]}, "run_times": {"relaxation_and_ground_state": ["The learned potential PET-OMat, first guess at the structure, which DFT may not use (9 atoms): 8 s on 4 vCPUs (AMD EPYC).", "r²SCAN single point, 3 runs (9 atoms): from 8 s (48 k-points) to 29 s (64 k-points, spin-polarised) on 4 vCPUs (Intel Xeon), summing to 58 s.", "r²SCAN single point (9 atoms, 64 k-points, spin-polarised): 10 s on 16 vCPUs (AMD EPYC).", "r²SCAN relaxation (9 atoms, 64 k-points, 6 steps): 40 s on 4 vCPUs (Intel Xeon).", "r²SCAN single point with band energies, 2 runs (9 atoms, 64 k-points): 14 s (bands at 23 k-points) and 18 s (bands at 80 k-points) on 4 vCPUs (Intel Xeon).", "r²SCAN+SOC single point with band energies (9 atoms, 48 k-points, bands at 11 k-points): 59 s on 4 vCPUs (Intel Xeon).", "r²SCAN+SOC single point with band energies (9 atoms, 48 k-points, with a search for the band edges over many further k-points): 1.7 min on 16 vCPUs (Intel Xeon).", "Together these used 44 vCPU-minutes."]}}